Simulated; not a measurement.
{"formula": "CaAsSe3", "space_group": "P2_1/c", "property": "orbital make-up of the electronic states", "method": {"name": "r²SCAN+rVV10, with Löwdin's projections of the states", "program": "our DFT code", "known_error": "In our tests on 61 crystals, our DFT code and VASP agreed within 0.05 eV on a centre and 1 point on a share nine times in ten, but another choice of orbitals often changes a share by 10 to 60% of itself, and typically moves a centre by 0.1 eV, or by 0.3 for an early metal's d and 0.7 for a metal's p."}, "notes": ["Our DFT code projects the states on free atoms' orbitals, made orthogonal by Löwdin's method, and our own script averages over energy, so counts and shares are approximate.", "A shell's centre is the mean energy of the middle 80% of its filled states, over all its element's atoms, and its marks are the means around their 10% and 90% points. Its count includes its share of the bonds, so a formally empty shell has one too.", "Energies are from the valence-band top, and states are counted down to −17 eV. A shell may have gaps between its marks, so its centre is a mean and needn't be a level. Weight in a distant band can pull a mark far out, and the centre too.", "The shares of the highest filled and the lowest empty state are means over any states that are degenerate with them. Those within 0.3 eV can differ, since a flatter band nearby can outweigh that state.", "The rest of the states lies in shells that aren't named, such as most elements' outer s, or in no orbital, as between the atoms. Most metals' empty p shells aren't projected on, so their neighbours' counts and shares take in part of that weight.", "The empty d shell of Ca is projected on for the shares, and not for the counts.", "The d shell of Ca is wide enough to take in part of the neighbours' states, so its weight in the filled states can be too high.", "These states are calculated without spin–orbit coupling, which would split Se 4p.", "The remaining notes are on the crystal's structure and ground state.", "The gap in r²SCAN+rVV10 is typically 20 to 30% too narrow, by our tests."], "values": {"filled_shells": {"As 4s": {"electrons_per_atom": 1.5, "centre_eV": -12.09, "lower_mark_eV": -15.1, "upper_mark_eV": -7.0}, "As 4p": {"electrons_per_atom": 3.0, "centre_eV": null, "lower_mark_eV": null, "upper_mark_eV": -2.0}, "Se 4p": {"electrons_per_atom": 4.7, "centre_eV": -1.91, "lower_mark_eV": -4.9, "upper_mark_eV": -0.4}}, "shares_within_0.3_eV_of_the_valence_band_top_percent": {"Se 4p": 89, "Ca 3d": 4, "As 4p": 3, "As 4s": 1, "the rest": 3}, "shares_within_0.3_eV_of_the_conduction_band_bottom_percent": {"Se 4p": 64, "As 4s": 23, "Ca 3d": 5, "As 4p": 3, "the rest": 5}, "shares_of_the_highest_filled_state_percent": {"Se 4p": 90, "As 4p": 4, "Ca 3d": 3, "the rest": 3}, "shares_of_the_lowest_empty_state_percent": {"Se 4p": 63, "As 4s": 21, "Ca 3d": 7, "As 4p": 2, "the rest": 7}}, "structure": {"cell": {"a": 6.979, "b": 7.603, "c": 11.728, "beta": 123.74}, "sites": [["Ca", "4e", 0.2126, 0.1159, 0.2535], ["As", "4e", 0.1427, 0.6128, 0.0697], ["Se", "4e", 0.0978, 0.1782, 0.932], ["Se", "4e", 0.2845, 0.7116, 0.9442], ["Se", "4e", 0.41, 0.0214, 0.7753]], "relaxed_in": "r²SCAN+rVV10", "starting_structure": "a calculated one from the Alexandria database"}, "ground_state": {"method": "r²SCAN+rVV10", "program": "our DFT code", "energy_above_hull_meV_per_atom": 69, "magnetic_order": "none"}, "notes_on_the_results": {"notes": ["Part of As 4p lies far down, among the s bands, which pull its lower mark down to −12.5 eV, and can pull its centre too, which comes out at −5.55 eV, so neither is given as a value."]}, "run_times": {"this_property": ["Our DFT code, r²SCAN+rVV10 single point with density of states, 2 runs (20 atoms, 48 k-points, 384-point k-mesh for the density of states): 88 s to 2.1 min each on 16 vCPUs (Intel Xeon).", "Of these, the runs added for the analysis of the shells (methods run: r²SCAN+rVV10) used 23 vCPU-minutes.", "Of these, the runs added for the analysis of the band edges (methods run: r²SCAN+rVV10) used 33 vCPU-minutes.", "A calculation may also rest on runs that weren't added for it."]}}